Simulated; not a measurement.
{"formula": "Ba5Nb4O15", "space_group": "P-3m1", "property": "pair of antisites", "of": {"defect": "Ba and Nb on each other's sites", "charge": 0}, "method": {"name": "r²SCAN supercell, relaxed in a fixed cell", "program": "dft", "known_error": "It wasn't checked against measurement; in seven tests a larger cell changed it by up to 0.34 eV, and may change it by more where the two atoms aren't neighbours or leave their sites."}, "notes": ["Two nearby atoms of unlike elements, from among Ba and Nb, were exchanged in a supercell of 72 atoms that repeats every 10.1 Å, and all atoms were relaxed in the fixed cell.", "Only the neutral defect was calculated, though in a crystal with a gap a charged one may cost less.", "An element's sites are numbered in the order in which the structure lists them.", "The remaining notes are on the crystal's structure and ground state.", "In a wide-gap oxide of Ti, V, Nb, Ta, Mo or W, the gap in r²SCAN is typically 0 to 15% below the measured edge of absorption, by our tests."], "structure": {"cell": {"a": 5.811, "c": 11.821}, "sites": [["Ba", "1a", 0, 0, 0], ["Ba", "2d", "1/3", "2/3", 0.2083], ["Ba", "2d", "1/3", "2/3", 0.5708], ["Nb", "2c", 0, 0, 0.317], ["Nb", "2d", "1/3", "2/3", 0.8948], ["O", "3e", 0.5, 0, 0], ["O", "6i", 0.1634, 0.8366, 0.3871], ["O", "6i", 0.1696, 0.8304, 0.8082]], "relaxed_in": "r²SCAN", "starting_structure": "a measured one from the Crystallography Open Database"}, "values": {"energy_to_exchange_two_nearby_atoms_eV": 4.36}, "ground_state": {"method": "r²SCAN", "program": "dft", "energy_above_hull_meV_per_atom": 0, "magnetic_order": "none"}, "notes_on_the_results": {"notes": ["The cheapest pair is Ba3–Nb1 (3.61 Å), whose exchange takes 4.36 eV.", "The mean distance to the atoms that were nearest to each site goes from 2.89 to 2.59 Å with Nb on Ba3's site and from 1.84 to 2.86 Å with Ba on Nb1's site. The distances that shorten by 0.4 Å or more, to under 3.6 Å, are 1 Nb–O from 2.95 to 1.77 Å, 2 Nb–O from 2.95 to 1.88 Å, 1 Nb–O from 4.54 to 1.88 Å, 1 Nb–O from 2.76 to 2.11 Å, 2 Ba–O from 3.87 to 2.99 Å, 1 Nb–O from 4.54 to 3.17 Å and 15 more, which may include new bonds. Besides, 1 Nb, 1 Ba and 5 O move by 0.7 to 2.5 Å.", "The crystal's gap in r²SCAN is 3.21 eV, and the swap leaves no level deep in it, and no free electrons or holes.", "A learned potential (PET-OMat) gave DFT its first guess. It also pushed the atoms around this pair to look for other minima, and the lowest that it reached in that way led DFT to the form that counts. Further pairs were relaxed only with that potential, which puts Ba1–Nb2 (3.58 Å), Ba2–Nb2 (3.57 Å), Ba2–Nb1 (3.59 Å) and 3 more higher, though it can misrank them."]}, "run_times": {"this_property": ["The learned potential PET-OMat, relaxations of a supercell with an antisite pair (72 atoms, 7 defect positions): 89 s on 16 vCPUs (Intel Xeon).", "r²SCAN relaxation in a fixed cell, 2 runs (72 atoms, 2×2×2 k-mesh): 2.6 min (7 steps) and 2.8 min (10 steps) on 16 vCPUs.", "r²SCAN single point, 3 runs (72 atoms): from 45 s (3×3×3 k-mesh) to 65 s (2×2×2 k-mesh, spin-polarised) on 16 vCPUs (AMD EPYC), summing to 2.9 min.", "r²SCAN single point, 2 runs (24 atoms): 12 s (24 k-points) and 22 s (81 k-points) on 4 vCPUs (AMD EPYC).", "Together these used 2.6 vCPU-hours.", "Its runs, timed or not, include those on the perfect crystal."]}}